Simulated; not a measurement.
{"formula": "Rb2SrUS4", "space_group": "P2/m", "property": "band gap", "method": {"name": "HSE06, without phonons or spin–orbit coupling", "program": "dft", "known_error": "We have no test on such magnets, and in our tests on four magnetic dioxides of actinides HSE06 missed the measured gap by 0.3 eV on average."}, "notes": ["The least direct gap is taken within one spin.", "HSE06 with spin–orbit coupling isn't set up here for magnets.", "Spin–orbit coupling, which is left out, splits a partly filled f shell, and may change this gap markedly.", "Coordinates of k are in the reciprocal axes of the conventional cell.", "The remaining notes are on the crystal's structure and ground state.", "A partly filled 5f shell has several states in r²SCAN, and a calculation can end in one that is up to 0.1 eV per atom above the lowest, with another gap and another ranking of the magnetic orders.", "The ground state's moments on uranium are the spins alone, without the orbital moments that spin–orbit coupling brings. The real moments on uranium, and their order, may be quite different, or they may vanish.", "r²SCAN puts the filled 5f levels of uranium too high and the empty ones too low, so the real gap may be much wider than r²SCAN's.", "r²SCAN+rVV10 can choose the wrong magnetic order, or give one to a crystal that really has none."], "caution": "Some of these results are doubtful; see the notes after them.", "values": {"band_gap_eV": 2.57, "gap_type": "indirect", "valence_top_at": "Γ", "conduction_bottom_at": "zone-boundary point k = (0, 0.5, 0.5)", "least_direct_gap_eV": 2.7, "least_direct_gap_at": "zone-boundary point k = (0, 0.5, 0.5)", "band_gap_with_spin_orbit_eV": null}, "structure": {"cell": {"a": 7.315, "b": 4.223, "c": 7.949, "beta": 107.68}, "sites": [["Rb", "1a", 0, 0, 0], ["Rb", "1e", 0.5, 0.5, 0], ["Sr", "1f", 0, 0.5, 0.5], ["U", "1g", 0.5, 0, 0.5], ["S", "2m", 0.262, 0, 0.6983], ["S", "2n", 0.2873, 0.5, 0.3044]], "relaxed_in": "r²SCAN+rVV10", "starting_structure": "a calculated one from the Alexandria database"}, "ground_state": {"method": "r²SCAN+rVV10", "program": "dft", "energy_above_hull_meV_per_atom": 0, "band_gap_eV": 0.59, "magnetic_order": "ferromagnetic", "kind_of_order_is_decided_in_this_method": false}, "notes_on_the_results": {"notes": ["Both edges belong to the majority spin.", "HSE06's state is the lower of two that were found with the d or f orbitals filled differently, by 1 meV per atom.", "The remaining notes are on the crystal's structure and ground state.", "The magnetic order is undecided, since the lowest states are too close to rank with confidence."]}, "run_times": {"this_property": ["HSE06 single point with band energies, 2 runs (8 atoms, 45 k-points, bands at 10 k-points, spin-polarised): 5.0 to 6.4 min each on 16 vCPUs (Intel Xeon).", "PBEsol+U single point, 3 runs (8 atoms, 12 k-points, spin-polarised): 11 to 30 s each on 4 vCPUs (Intel Xeon), summing to 61 s.", "PBEsol+U search for the lowest filling of the orbitals (8 atoms, 12 k-points, spin-polarised, light settings): 2.7 min on 4 vCPUs (Intel Xeon).", "Together these used 3.3 vCPU-hours."]}}